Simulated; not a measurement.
{"formula": "Ca3MgNi2", "space_group": "C2/m", "property": "surface energy and work function", "of": {"face": "(2 0 -1)", "terminations": ["half a plane of Ca, with Mg at 0.65 Å beneath it as cut", "half a plane of Ca, with CaNi at 1.76 Å beneath it as cut"]}, "method": {"name": "r²SCAN+rVV10 on a slab", "program": "dft", "known_error": "In our r²SCAN tests, work functions were 0.2 eV too low on average and up to 0.7 (37 faces of 16 crystals), and five elements' mean surface energies within 21% of measurement; compounds' are untested."}, "notes": ["The slab has no spin, so any moment that Ni would take up at the face is left out.", "The surface stress is rough: in our test on one face of a metal, it went from 0.8 to 1.9 N/m with the mesh and the thickness.", "The cut leaves half of one plane on each side, and a face that ends in a whole plane can have very different values.", "The cut breaks 10.1 Ca–Mg (3.24 to 3.32 Å), 2.5 Ca–Ca (3.73 Å), 2.5 Ca–Ni (3.09 Å) and 2.5 Mg–Ni (2.76 Å) bonds per nm², for the two new faces together.", "The slab's two sides differ, so its energy and stress are their means, and any pair of numbers is in the order of the terminations.", "The slab is bare and stoichiometric. A learned potential (PET-OMat) chose its cut and starting positions, from which r²SCAN+rVV10 relaxed it, with its middle held. A reconstruction may have been missed, and no other thickness was tried."], "values": {"mean_surface_energy_J_per_m2": 0.7, "work_function_eV": [2.64, 2.63], "mean_tensile_surface_stress_averaged_over_directions_N_per_m": 0.4, "outer_atoms_move_out_from_slab_middle_A": [{"Ca": -0.07}, {"Ca": 0.01}]}, "structure": {"cell": {"a": 17.263, "b": 3.927, "c": 10.709, "beta": 118.31}, "sites": [["Ca", "4i", 0.0895, 0, 0.3957], ["Ca", "4i", 0.1066, 0, 0.995], ["Ca", "4i", 0.3525, 0, 0.2651], ["Mg", "4i", 0.2933, 0, 0.7228], ["Ni", "4i", 0.2585, 0, 0.9495], ["Ni", "4i", 0.2687, 0, 0.4634]], "relaxed_in": "r²SCAN+rVV10", "starting_structure": "a calculated one from the Alexandria database", "slab": {"atoms": 24, "thickness_A": 16.2, "surface_cell": {"a": 3.93, "b": 10.27, "gamma": 79.0}}}, "ground_state": {"method": "r²SCAN+rVV10", "program": "dft", "energy_above_hull_meV_per_atom": 42, "magnetic_order": "none"}, "run_times": {"this_property": ["The learned potential PET-OMat, first guess at the structure, which DFT may not use (12 atoms): 9 s on 4 vCPUs (AMD EPYC).", "The learned potential PET-OMat, screening and relaxations of candidate slabs, 3 runs (at most 112 atoms): from 71 s (1 face) to 4.9 min (14 faces) on 16 vCPUs, summing to 9.1 min.", "r²SCAN+rVV10 relaxation in a fixed cell, 3 runs (cell with vacuum): from 77 s (24 atoms, 40 k-points, 4 steps) to 4.6 min (36 atoms, 30 k-points, 5 steps) on 16 vCPUs (Intel Xeon), summing to 8.8 min.", "r²SCAN+rVV10 single point, 6 runs: from 66 s (12 atoms, 784 k-points) to 3.0 min (36 atoms, 56 k-points, cell with vacuum) on 16 vCPUs (Intel Xeon), summing to 11 min.", "Together these used 7.7 vCPU-hours.", "These runs were for 3 cuts of its faces together."]}}